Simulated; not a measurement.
{"formula": "BP", "space_group": "F-43m", "property": "the gap in a hybrid whose share of exact exchange follows the crystal's screening", "method": {"name": "a dielectric-dependent hybrid, starting from the crystal as relaxed in r²SCAN", "program": "dft", "run_in": "DD-r²SCANH", "in_general": "DD-r²SCANH is r²SCAN with a share 1/ε∞ of exact exchange at every range. Elements beyond Ni bring spin–orbit coupling, except beside some lanthanides. Zero-point motion, narrowing wide gaps by up to 1 eV, is omitted. Allowing for both, over 39 solids (Riemelmoser et al., 2026, Nat. Commun. 17, 8323) its mean error was 0.1 eV for gaps under 4.5 eV and 0.4 above. HSE06 rivals it only below 2 eV. The DFT code gives the permittivity and the levels, and our own scripts find the band edges among them.", "caveats": ["This hybrid has no fitted number, but its authors chose r²SCAN as its base by agreement with measured band gaps, and this crystal may have been among those compared."]}, "notes": ["The DFT code calculated the crystal as relaxed in r²SCAN, with no atom moved, in the dielectric-dependent hybrid DD-r²SCANH, which here is r²SCAN with 11.4% exact exchange at every range.", "That share is the inverse of the electronic permittivity, which by perturbation theory in r²SCAN is 8.74."], "structure": {"cell": {"a": 4.537}, "sites": [["B", "4a", 0, 0, 0], ["P", "4c", 0.25, 0.25, 0.25]], "relaxed_in": "r²SCAN", "starting_structure": "a measured one from the Crystallography Open Database"}, "values": {"band_gap_by_DD-r²SCANH_in_eV": 2.0, "excess_of_the_least_direct_gap_over_the_band_gap_by_DD-r²SCANH_in_eV": 2.27, "electronic_permittivity_by_r²SCAN": 8.74}, "notes_on_the_results": {"notes": ["Band gap in DD-r²SCANH, without spin–orbit coupling: 2.00 eV, indirect, from Γ to a point near k = (0.83, 0, 0). The least direct gap is 4.27 eV, at Γ. Here k is in the reciprocal axes of the conventional cell."]}, "run_times": {"this_calculation": ["r²SCAN DFPT permittivity and Born charges with their ground state (2 atoms, 7×7×7 k-mesh, 8×8×8 k-mesh for the field's response in a reduced basis): 7 s on 4 vCPUs (Intel Xeon).", "r²SCAN-based global hybrid single point with band energies (2 atoms, 9×9×9 k-mesh, bands at 3 k-points): 20 s on 16 vCPUs (AMD EPYC).", "Together these used 5.8 vCPU-minutes."]}}